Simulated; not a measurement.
{"formula": "Zn5Ga4Al", "space_group": "Pmmn", "property": "plasma frequency and Fermi velocity", "method": {"name": "r²SCAN", "program": "The DFT code and BoltzTraP2 26.3.1", "known_error": "In our tests on 28 metals, its plasma frequencies missed the measured ones by 13% in the median and were mostly too high, most of all in the magnets Fe and FeSn, at 1.7 and 2.6 times the measured."}, "notes": ["BoltzTraP2 interpolated the bands from 5172 irreducible k-points. The sums over the Fermi surface are at 300 K, without spin–orbit coupling. The plasma frequency is Drude's, unscreened. All electrons are taken to have one mean free path λ, which isn't calculated. Correlations that make electrons heavier are left out."], "values": {"plasma_frequency_eV": 6.18, "rms_fermi_velocity_1e5_m_per_s": 9.37, "resistivity_times_mean_free_path_1e-16_ohm_m2": 12.9, "lowest_plasma_frequency_eV": 5.66, "highest_plasma_frequency_eV": 7.06, "resistivity_times_mean_free_path_along_best_axis_1e-16_ohm_m2": 10.4, "resistivity_times_mean_free_path_along_worst_axis_1e-16_ohm_m2": 14.6}, "structure": {"origin_choice": 2, "cell": {"a": 7.989, "b": 9.201, "c": 4.512}, "sites": [["Zn", "2a", 0.25, 0.25, 0.233], ["Zn", "8g", 0.081, 0.5076, 0.2494], ["Ga", "4e", 0.25, 0.0945, 0.753], ["Ga", "4f", 0.5664, 0.25, 0.4008], ["Al", "2b", 0.25, 0.75, 0.1005]], "relaxed_in": "r²SCAN", "starting_structure": "a calculated one from the Alexandria database"}, "ground_state": {"method": "r²SCAN", "program": "dft", "energy_above_hull_meV_per_atom": 82, "magnetic_order": "none"}, "notes_on_the_results": {"notes": ["The plasma frequency is 7.06 eV along a, 5.70 along b and 5.66 along c, with a root mean square of 6.18. On their own k-mesh, these sums have 0.28 states per eV and atom at the Fermi level.", "The resistivity times λ is 10.4 × 10⁻¹⁶ Ω m² along a, 14.5 along b and 14.6 along c, with a harmonic mean of 12.9."]}, "run_times": {"this_property": ["r²SCAN single point with band energies, 15 runs (20 atoms, 144 k-points): from 15 s (bands at 117 k-points) to 3.8 min (bands at 1,293 k-points) on 16 vCPUs, summing to 21 min.", "BoltzTraP2, band interpolation and Boltzmann transport, 5 runs (20 atoms): from 7 s (11 bands, 54 irreducible k-points) to 30 s (12 bands, 1,920 irreducible k-points) on 4 vCPUs (AMD EPYC), summing to 79 s.", "BoltzTraP2, band interpolation and Boltzmann transport (20 atoms, 12 bands, 5,172 irreducible k-points): 1.9 min on 32 vCPUs (AMD EPYC).", "Together these used 6.8 vCPU-hours."]}}